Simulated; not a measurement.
{"material": "amorphous Bi₅₀Pb₅₀ oxide", "nominal_atomic_percent": {"Bi": 22.22, "O": 55.56, "Pb": 22.22}, "how_its_cells_were_made": "The learned potential PET-MAD-S 1.6 cooled 6 melts of about 99 atoms (starting temperature 3900 to 4500 K) at 85 to 98 K/ps, with its pressure corrected to DFT's, to 45% of their starting temperature, and then to 300 K in a few ps. VASP, in r²SCAN+rVV10 without spin, then relaxed each glass's atoms and volume at 0 K. Springs kept the hot anions from pairing. So fast a quench leaves more disorder than a real glass has, and the composition may really crystallise or unmix.", "cell": "Number 3 of 6. One cell's values scatter about the glass's.", "atoms_in_the_cell": {"Bi": 22, "O": 55, "Pb": 22}, "structure": {"method": "A learned potential's quench, last relaxed in r²SCAN+rVV10 by our DFT code.", "cubic_cell_side_angstrom": 12.723, "positions_angstrom": {"Bi": [[9.46, 6.15, 7.01], [2.18, 8.98, 3.71], [2.04, 10.85, 11.35], [3.81, 3.14, 2.63], [9.55, 2.43, 5.0], [12.59, 2.82, 3.82], [11.93, 9.66, 1.51], [3.61, 12.26, 5.09], [6.94, 5.34, 4.54], [3.81, 8.4, 7.15], [2.71, 3.34, 11.85], [8.1, 8.19, 3.14], [6.23, 3.37, 0.06], [8.05, 11.59, 12.47], [10.49, 8.27, 11.12], [3.95, 5.69, 9.64], [11.84, 11.78, 5.4], [12.45, 2.34, 0.26], [11.17, 11.71, 11.27], [4.78, 0.23, 12.4], [3.3, 5.47, 5.5], [6.84, 7.92, 8.73]], "O": [[5.65, 12.07, 4.21], [4.74, 8.93, 9.29], [0.8, 7.44, 3.22], [8.43, 6.87, 4.72], [1.23, 11.74, 5.74], [8.68, 0.72, 4.16], [12.4, 12.47, 8.56], [12.1, 11.61, 0.77], [9.6, 12.37, 9.84], [7.49, 9.75, 9.48], [11.57, 1.07, 4.98], [2.98, 3.82, 9.43], [3.51, 7.48, 5.13], [7.62, 5.08, 6.63], [5.51, 4.2, 2.02], [1.26, 5.64, 5.87], [11.74, 2.55, 8.76], [5.91, 8.48, 6.87], [1.25, 9.97, 1.88], [8.13, 3.13, 0.88], [11.72, 3.8, 5.43], [4.27, 10.89, 11.27], [3.79, 8.53, 2.45], [9.09, 5.17, 8.91], [4.29, 10.64, 6.19], [11.89, 6.96, 10.14], [8.07, 11.79, 1.85], [3.35, 5.3, 11.92], [4.53, 2.14, 0.78], [2.62, 8.8, 11.62], [11.62, 11.15, 3.47], [0.6, 3.74, 11.69], [4.04, 6.24, 7.48], [1.99, 6.63, 9.48], [9.7, 10.27, 12.36], [6.52, 9.29, 3.9], [2.16, 3.41, 1.37], [9.66, 0.24, 12.5], [3.28, 5.28, 3.16], [8.28, 3.9, 3.9], [2.55, 11.39, 9.21], [12.04, 5.24, 8.03], [12.53, 4.81, 2.97], [3.22, 11.26, 3.32], [10.87, 9.66, 9.66], [10.59, 2.72, 3.11], [6.85, 1.33, 12.16], [5.8, 3.95, 9.32], [8.77, 7.97, 7.73], [6.87, 6.68, 2.5], [10.65, 3.28, 0.16], [4.27, 1.04, 10.58], [12.1, 1.11, 11.32], [2.59, 12.37, 0.13], [12.21, 8.9, 12.18]], "Pb": [[0.91, 10.77, 7.88], [1.36, 12.22, 2.01], [0.47, 3.67, 7.13], [9.02, 2.16, 11.6], [4.43, 2.3, 8.76], [4.79, 11.31, 9.08], [1.43, 5.74, 1.78], [9.26, 10.42, 8.36], [4.72, 6.5, 1.63], [11.14, 4.6, 10.0], [0.78, 1.41, 9.61], [6.9, 0.75, 2.89], [1.17, 7.0, 11.56], [7.7, 3.55, 8.33], [4.77, 8.74, 11.49], [6.59, 10.52, 5.77], [5.12, 10.36, 2.37], [0.29, 7.2, 8.19], [9.6, 4.45, 1.87], [12.2, 6.29, 4.64], [10.45, 0.84, 8.14], [10.26, 0.07, 2.31]]}}, "density": {"method": "The volume that VASP's r²SCAN+rVV10 gave after the learned potential's quench.", "known_error": "It was 4% from the measured density (root mean square) in 45 oxide glasses and dense films.", "g_per_cm3": 8.09}, "thermal_conductivity": {"method": "Calculated by the harmonic theory of Allen and Feldman, in r²SCAN+rVV10 without spin, by our plane-wave PAW DFT code. That relaxed the cell's atoms again at its volume, to 0.003 eV/Å, and found its force constants by perturbation theory, at 500 eV and Γ. They were interpolated to 4×4×4 wavevectors, with the long-ranged forces of the Born charges. A mode's diffusivity sums its couplings to the others by the heat flux, and we gave that sum's delta function a Gaussian's standard deviation of 0.62 meV, which is four spacings of the lower half of the modes. The modes have Bose–Einstein statistics, and the structure is frozen at every temperature. Anharmonicity, the long free paths of sound waves, any electrons' heat and a film's interfaces are left out.", "known_error": "It usually reads low, and it failed its check on films. For about 55 bulk oxide glasses at room temperature, it gave a median 0.8 of the measured value, and 0.65 to 1.1 for eight in ten. About a quarter of those were measured as diffusivities, which we multiplied by our own heat capacities. For 19 oxide and nitride films the median was 0.8 too, but that range was 0.5 to 1.6, and it predicted the changes between one laboratory's films no better than assuming none. In–Zn and In–Ga–Zn oxides read 0.45 to 0.75, and no oxide of Hf or Zr could be checked. Other temperatures are nearly unchecked, and the cold values can be much lower still, as Si₃N₄'s was at 100 K.", "at_300_k_w_per_m_k": 0.342, "along_x_y_and_z_at_300_k_w_per_m_k": [0.323, 0.342, 0.363], "by_temperature_w_per_m_k": {"100 K": 0.198, "150 K": 0.254, "200 K": 0.295, "250 K": 0.323, "300 K": 0.342, "400 K": 0.365, "500 K": 0.378, "600 K": 0.385}}, "dielectric_response": {"method": "Perturbation theory in r²SCAN+rVV10 by our DFT code, on a shifted 2×2×2 mesh, with the ions' part from the harmonic modes at Γ. One soft mode can dominate that part in a cell.", "known_error": "These weren't themselves checked against measurements. In 356 oxide cells both constants were a median 2% above those of a method in VASP, whose static constant erred by about 25% against measured oxides. That one was 1.6 to 1.8 times too high for five of nine films with much La or Zr, and only 0.4 to 0.6 of the four highest measured constants, those of Nb₂O₅, SrTa₂O₆, LaLuO₃ and a bismuth borate.", "electronic_dielectric_constant": 5.09, "static_dielectric_constant": 20.7, "mean_born_charges_e": {"Bi": 3.54, "O": -2.52, "Pb": 2.76}}, "run_times": ["r²SCAN+rVV10 relaxation, perturbation theory with a field and Allen–Feldman sums in our DFT code (99 atoms): 2,346 s on 16 vCPUs (AMD EPYC)."]}